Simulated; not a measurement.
{"formula": "Pd2PuO6", "space_group": "P-31m", "property": "band gap", "method": {"name": "HSE06, without phonons or spin–orbit coupling", "program": "dft", "known_error": "We have no test on such magnets, and in our tests on four magnetic dioxides of actinides HSE06 missed the measured gap by 0.3 eV on average."}, "notes": ["Whether the gap is direct is judged in the zone of the magnetic cell, which is twice as large as the crystal's primitive cell and folds its bands.", "Spin–orbit coupling, which is left out, splits a partly filled f shell, and may change this gap markedly.", "The remaining notes are on the crystal's structure and ground state.", "A partly filled 5f shell has several states in r²SCAN, and a calculation can end in one that is up to 0.1 eV per atom above the lowest, with another gap and another ranking of the magnetic orders.", "r²SCAN puts the filled 5f levels of plutonium too high and the empty ones too low, so the real gap may be much wider than r²SCAN's, as it was by 1.5 to 2 eV in our tests of three dioxides.", "r²SCAN can choose the wrong magnetic order, or give one to a crystal that really has none."], "caution": "The crystal's structure or ground state is in some doubt; see the notes after the results.", "structure": {"cell": {"a": 5.14, "c": 4.8}, "sites": [["Pd", "2c", "1/3", "2/3", 0], ["Pu", "1b", 0, 0, 0.5], ["O", "6k", 0.3511, 0, 0.2275]], "relaxed_in": "r²SCAN", "starting_structure": "a calculated one from the Alexandria database"}, "values": {"band_gap_eV": 2.77, "gap_type": "indirect", "least_direct_gap_eV": 2.84, "band_gap_with_spin_orbit_eV": null}, "ground_state": {"method": "r²SCAN", "program": "dft", "energy_above_hull_meV_per_atom": 15, "band_gap_eV": 0.98, "band_gap_with_spin_orbit_eV": 1.0, "magnetic_order": "antiferromagnetic"}, "notes_on_the_results": {"notes": ["HSE06 with spin–orbit coupling isn't set up here for magnets. The change that the coupling makes in r²SCAN would leave a gap of 2.79 eV, but what it does to this partly filled shell there needn't hold in HSE06.", "The remaining notes are on the crystal's structure and ground state.", "The ground state's moments on plutonium are the spins alone, without the orbital moments that spin–orbit coupling brings. The real moments on plutonium, and their order, may be quite different, or they may vanish."]}, "run_times": {"this_property": ["HSE06 single point with band energies, 2 runs (18 atoms, 48 k-points, bands at 4 k-points, spin-polarised): 3.1 to 4.5 min each on 16 vCPUs (Intel Xeon).", "PBEsol+U single point, 2 runs (18 atoms, 12 k-points, spin-polarised): 9 to 18 s each on 4 vCPUs (Intel Xeon).", "PBEsol+U search for the lowest filling of the orbitals (18 atoms, 12 k-points, spin-polarised, light settings): 48 s on 4 vCPUs (Intel Xeon).", "Together these used 2.1 vCPU-hours."]}}